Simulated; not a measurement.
{"formula": "OsAsSe", "space_group": "P2_1/c", "property": "relaxed structure and formation energy", "method": {"name": "r²SCAN", "program": "our DFT code", "known_error": "On compounds other than oxides and halides in our tests, it missed measured formation enthalpies by 0.06 eV per atom and volumes by 1.6% on average. Its competing phases and elements may have used any of our builds. Put on one zero, their energies agreed within 0.13 meV per atom in nine of ten, but about one magnetic run in fifty ended in another state."}, "notes": ["A learned potential took the relaxation's first steps, and DFT finished it. No distortion of lower symmetry was looked for, except any that an order of spins or orbitals brings, so the crystal may be unstable against one.", "The values with spin–orbit coupling rest on a further run, with no atom moved. All the others leave it out. In our tests on six compounds, our DFT code and VASP differed by 0.01 eV per atom on average in the coupling's effect on the formation energy.", "The hull is built from a list of measured and predicted phases of these elements, in the same method. Most of those were relaxed by a learned potential and then loosely by DFT, which in a few left the potential's cell as it was.", "In our tests the cohesive energies of 22 transition metals missed by 0.4 eV per atom on average, and a compound carries its elements' errors in proportion.", "The relaxed crystal is itself among the listed phases, one from the Materials Project."], "structure": {"cell": {"a": 6.128, "b": 6.093, "c": 6.2, "beta": 112.45}, "sites": [["Os", "4e", 0.2257, 0.0029, 0.2061], ["As", "4e", 0.3559, 0.1323, 0.6192], ["Se", "4e", 0.159, 0.6281, 0.3124]], "relaxed_in": "r²SCAN", "before_relaxation": {"source": "a calculated one from the Materials Project", "space_group": "P2_1/c", "cell": {"a": 6.131, "b": 6.093, "c": 6.202, "beta": 112.36}, "sites": [["Os", "4e", 0.226, 0.003, 0.2059], ["As", "4e", 0.3562, 0.1326, 0.6186], ["Se", "4e", 0.1587, 0.6279, 0.3117]]}}, "values": {"formation_energy_eV_per_atom": -0.297, "energy_above_hull_meV_per_atom": 23, "cohesive_energy_eV_per_atom": 4.8, "band_gap_eV": 1.06, "gap_is_direct": false, "least_direct_gap_eV": 1.34, "density_g_per_cm3": 10.68, "volume_Å3_per_atom": 17.83, "magnetic_order": "none", "formation_energy_with_spin_orbit_eV_per_atom": -0.283, "band_gap_with_spin_orbit_eV": 1.03, "least_direct_gap_with_spin_orbit_eV": 1.29, "dimensions_of_bonding": 3, "is_polar": false, "nearest_neighbours_Å": {"Os–Se": 2.44, "Os–As": 2.49}, "neighbours": {"Os": "3 Se (1 at 2.44 and 2 at 2.45 Å), 3 As (1 at 2.49, 1 at 2.50 and 1 at 2.51 Å) and 1 Os at 2.96 Å [OsSe₃As₃ octahedron, angles 78 to 105°]", "As": "3 Os (1 at 2.49, 1 at 2.50 and 1 at 2.51 Å) and 1 Se at 2.55 Å", "Se": "3 Os (1 at 2.44 and 2 at 2.45 Å) and 1 As at 2.55 Å"}, "lowest_mixture_of_other_formulas": [{"formula": "OsAs2", "space_group": "Pnnm", "share_of_atoms": 0.5, "formation_energy_eV_per_atom": -0.282, "structure_is_from": "the Materials Project"}, {"formula": "OsSe2", "space_group": "Pa-3", "share_of_atoms": 0.5, "formation_energy_eV_per_atom": -0.269, "structure_is_from": "the Materials Project"}], "energy_above_that_mixture_meV_per_atom": -22}, "measured": ["Measured: density 10.77 g/cm³ (arsenopyrite type, 298 K, X-ray density)."], "notes_on_the_results": {"notes": ["Through its 3 Se, Os shares an edge with 1 Os, and corners with 4 Os (Os–Se–Os 122 to 126°). That count leaves out As.", "The formation energy is relative to hcp Os, black As (not its usual form) and trigonal Se.", "The crystal lies 23 meV per atom above another structure of this formula, one built by analogy with a form of RuAsSe, in space group P2_1. That structure has a formation energy of −0.320 eV per atom and 17.9 Å³ per atom, and is listed with 12 atoms in its primitive cell. On its own mesh of k-points, that structure's gap is 1.3 eV in r²SCAN.", "No moments survive from a start with parallel spins.", "The band gap is indirect, from a point near k = (0.45, 0, −0.14) to Γ. The least direct gap lies at a point near k = (0.1, 0.3, 0.03). Here k is in the reciprocal axes of the conventional cell.", "At its size, the gap in r²SCAN is typically 20 to 40% too narrow, by our tests, and can be under half the real one."]}, "run_times": {"relaxation_and_ground_state": ["The learned potential PET-MAD, first guess at the structure, which DFT may not use (12 atoms): 11 s on 4 vCPUs (AMD EPYC).", "Our DFT code, r²SCAN single point, 3 runs (12 atoms): from 5 s (36 k-points) to 25 s (180 k-points) on 4 vCPUs, summing to 41 s.", "Our DFT code, r²SCAN relaxation (12 atoms, 48 k-points, 7 steps): 12 s on 4 vCPUs (AMD EPYC 9R45).", "Our DFT code, r²SCAN single point with band energies, 3 runs (12 atoms, 48 k-points): from 11 s (bands at 15 k-points) to 21 s (bands at 112 k-points) on 4 vCPUs (Intel Xeon 6975P-C), summing to 45 s.", "Our DFT code, r²SCAN+SOC single point with band energies (12 atoms, 36 k-points, bands at 16 k-points): 43 s on 4 vCPUs (Intel Xeon 6975P-C).", "Together these used 10 vCPU-minutes."]}}